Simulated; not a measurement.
{"formula": "Na3YNp2S6", "space_group": "C2/m", "property": "refractive index and optical absorption", "method": {"name": "r²SCAN by independent particles, moved to HSE06's gap, without excitons, local fields, phonons or spin–orbit coupling", "program": "our DFT code", "known_error": "We have no test on magnets, and in our tests on 54 other crystals with direct gaps over 1.2 eV, it missed the refractive index measured below the gap by 3% on average."}, "notes": ["In a magnet one shift for all transitions is crude, and those within an ion's own shell, which colour many such crystals, are missing. With Np, spin–orbit coupling could lower the edge by anything from almost nothing to about 1.2 eV, and no value from this spectrum is corrected for that. If p, d or f levels of Np form a band edge, spin–orbit coupling mixes them, which can brighten a weak or forbidden transition, though not one that parity forbids, and can shrink the spread between polarisations. r²SCAN misplaces the f levels of Np, so the transitions from or to them are unreliable.", "Spin–orbit coupling, which is left out, splits a partly filled f shell, and may change the gap and this spectrum markedly.", "The onsets share the error of HSE06's gap. We have no test on such magnets, and in our tests on four magnetic dioxides of actinides HSE06 missed the measured gap by 0.3 eV on average.", "Coordinates of k are in the reciprocal axes of the conventional cell.", "The remaining notes are on the crystal's structure and ground state.", "A partly filled 5f shell has several states in r²SCAN, and a calculation can end in one that is up to 0.1 eV per atom above the lowest, with another gap and another ranking of the magnetic orders.", "The ground state's moments on neptunium are the spins alone, without the orbital moments that spin–orbit coupling brings. The real moments on neptunium, and their order, may be quite different, or they may vanish.", "r²SCAN puts the filled 5f levels of neptunium too high and the empty ones too low, so the real gap may be much wider than r²SCAN's.", "With spin–orbit coupling a gap in r²SCAN is usually too narrow, so it needn't be nearer the real one than the gap without.", "r²SCAN can choose the wrong magnetic order, or give one to a crystal that really has none."], "caution": "The crystal's structure or ground state is in some doubt; see the notes after the results.", "values": {"refractive_index_at_long_wavelengths": 2.42, "electronic_permittivity": 5.87, "refractive_index_at_589_nm": 2.78, "refractive_index_at_589_nm_by_polarisation": {"perpendicular to the ab plane": 2.28, "along b": 3.01, "along a": 3.01}, "birefringence_at_long_wavelengths": 0.396, "birefringence_at_589_nm": 0.731, "abbe_number": null, "onset_of_direct_absorption_at_1_per_μm_eV": 1.77, "onset_above_band_gap_eV": 0.23, "onset_of_direct_absorption_at_10_per_μm_eV": 2.03, "direct_absorption_at_589_nm_per_μm": 11, "efficiency_of_an_ideal_solar_cell_0.5_μm_thick_by_direct_absorption_percent": 23.0}, "structure": {"cell": {"a": 7.037, "b": 12.189, "c": 7.011, "beta": 109.55}, "sites": [["Na", "2a", 0, 0, 0], ["Na", "4g", 0, 0.3336, 0], ["Y", "2d", 0, 0.5, 0.5], ["Np", "4h", 0, 0.1667, 0.5], ["S", "4i", 0.25, 0, 0.7304], ["S", "8j", 0.2405, 0.3366, 0.7313]], "relaxed_in": "r²SCAN", "starting_structure": "a calculated one from the Alexandria database"}, "ground_state": {"method": "r²SCAN", "program": "our DFT code", "energy_above_hull_meV_per_atom": null, "magnetic_order": "ferromagnetic", "kind_of_order_is_decided_in_this_method": false}, "repeats": [{"of": "an absorption spectrum", "report": ["Where the record gives no value, any figure that this repeat has for it isn't a value either.", "Optical spectrum by independent particles, in VASP with r²SCAN, on the structure that r²SCAN relaxed in our DFT code, without excitons, local fields, phonons or spin–orbit coupling. It takes from our DFT code what the highest bands add to ε₁. VASP's own direct gap at our DFT code's k-point is 0.84 eV, against 0.93 in our DFT code. VASP's spectrum is moved to the first run's gaps in HSE06, which weren't repeated here.", "It gives: Kane energy of the transition across the least direct gap, 0.91 eV; absorption coefficient at 589 nm, 12.77 per μm; refractive index at 589 nm, 2.95; birefringence at 589 nm, 1.024; electronic permittivity by independent particles, 5.87; long-wave birefringence by independent particles, 0.410.", "The following aren't converged in VASP, but are given, since they differ from our DFT code's by far more than they change between VASP's k-meshes: birefringence at 589 nm (1.041 on the coarser mesh).", "What follows moves so much on a coarser k-mesh that VASP's result doesn't count as converged, and so it is set aside: photon energy at which absorption reaches 1 per μm, 1.85 eV (1.92 eV on the coarser); height of the onset of absorption above the band gap, 0.32 eV (0.38 eV on the coarser); spread of the onset of absorption between polarisations, 0.50 eV (0.42 eV on the coarser); limiting solar efficiency of a film 500 nm thick, 20.9% (18.8% on the coarser).", "A run of VASP's spectrum on a denser k-mesh didn't finish."]}], "notes_on_the_results": {"notes": ["Every transition is moved up by 0.84 eV, which makes the least direct gap 1.77 eV, as in HSE06. The band gap in HSE06 is 1.54 eV, and without phonons nothing is absorbed between the two.", "The transition across r²SCAN's least direct gap, at the zone-boundary point k = (0.5, 0.5, −0.5), is weak: its Kane energy 2|p|²/m is 0.93 eV, as a mean over polarisations. The first transition at that point whose mean Kane energy is 1 eV or more lies 2.49 eV higher.", "Some polarisation reaches 1 per μm at 1.77 eV, and at 2.25 eV all of them do, a spread of 0.48 eV. The first polarisation lies along b and the last perpendicular to the ab plane, 90° apart.", "Up to 9 eV, the mean ε₂, smoothed by 0.1 eV, has 5 peaks, of which the lowest in energy and the most prominent are 3.6 at 2.4 eV, 3.4 at 3.0 eV, 5.9 at 5.1 eV and 8.1 at 8.3 eV.", "Light of 589 nm lies above the direct gap, so the index there is the real part of a complex one, which we haven't tested and which can change fast with the wavelength. The mean index doesn't rise from 656 nm to 486, where it is 2.92 and 2.48, so it has no Abbe number.", "Sunlight (AM1.5G) offers 27.7 mA/cm² above the band gap of 1.54 eV, of which a film 500 nm thick on a mirror, with no reflection at its front, absorbs 20.3 by direct transitions. With only the radiative loss of a perfect absorber with that gap, a film's efficiency would be 23.0%.", "The remaining notes are on the crystal's structure and ground state.", "The magnetic order is undecided, since the lowest states are too close to rank with confidence.", "The gap depends on the order: in r²SCAN and on the same k-points, another state, with opposed spins and no net moment, has a gap that is 0.28 eV wider.", "A run with spin–orbit coupling can settle in several states, so it was started both afresh and from the saved density of a run without the coupling. The start from the density gives the values with the coupling, since it ended 170 meV per Np atom below the fresh start, which had a gap of 0.10 eV. These starts can't rule out a still lower state. Each run that read the density was on our DFT code, and its time includes a repeat of the run that saved it."]}, "run_times": {"this_property": ["Our DFT code, HSE06 single point with band energies, 2 runs (12 atoms, 3×3×3 k-mesh, bands at 7 k-points, spin-polarised): 3.2 to 3.3 min each on 16 vCPUs (AMD EPYC).", "Our DFT code, PBEsol+U single point, 2 runs (12 atoms, 8 k-points, spin-polarised): 5 to 77 s each on 4 vCPUs (Intel Xeon).", "Our DFT code, PBEsol+U search for the lowest filling of the orbitals (12 atoms, 8 k-points, spin-polarised, light settings): 61 s on 4 vCPUs (Intel Xeon).", "Our DFT code, r²SCAN single point with independent-particle optics, 2 runs (12 atoms, 192 k-points, spin-polarised): 3.8 min (1 k-point for the optics, 47 empty bands) and 13 min (82 empty bands, k·p interpolation between the k-points) on 16 vCPUs (Intel Xeon).", "Together these used 6.4 vCPU-hours."]}}